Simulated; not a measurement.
{"formula": "KHg2Br4", "space_group": "P1", "property": "orbital make-up of the electronic states", "method": {"name": "r²SCAN+rVV10, with Löwdin's projections of the states", "program": "our DFT code", "known_error": "In our tests on 61 crystals, our DFT code and VASP agreed within 0.05 eV on a centre and 1 point on a share nine times in ten, but another choice of orbitals often changes a share by 10 to 60% of itself, and typically moves a centre by 0.1 eV, or by 0.3 for an early metal's d and 0.7 for a metal's p."}, "notes": ["Our DFT code projects the states on free atoms' orbitals, made orthogonal by Löwdin's method, and our own script averages over energy, so counts and shares are approximate.", "A shell's centre is the mean energy of the middle 80% of its filled states, over all its element's atoms, and its marks are the means around their 10% and 90% points. Its count includes its share of the bonds, so a formally empty shell has one too.", "Energies are from the valence-band top, and states are counted down to −17 eV. A shell may have gaps between its marks, so its centre is a mean and needn't be a level. Weight in a distant band can pull a mark far out, and the centre too.", "The shares of the highest filled and the lowest empty state are means over any states that are degenerate with them. Those within 0.3 eV can differ, since a flatter band nearby can outweigh that state.", "These states are calculated without spin–orbit coupling, which would split Br 4p and Hg 5d.", "The remaining notes are on the crystal's structure and ground state.", "The gap of a halide in r²SCAN+rVV10 is typically 25 to 35% too narrow, by our tests."], "caution": "Some of these results are doubtful; see the notes after them.", "structure": {"cell": {"a": 7.261, "b": 8.417, "c": 9.471, "alpha": 110.58, "beta": 120.39, "gamma": 86.12}, "sites": [["K", "1a", 0, 0, 0], ["K", "1a", 0.2717, 0.7368, 0.4623], ["Hg", "1a", 0.1558, 0.4537, 0.6777], ["Hg", "1a", 0.4305, 0.2416, 0.7019], ["Hg", "1a", 0.5816, 0.8149, 0.0657], ["Hg", "1a", 0.6041, 0.3582, 0.2175], ["Br", "1a", 0.3054, 0.6662, 0.0938], ["Br", "1a", 0.3942, 0.3208, 0.346], ["Br", "1a", 0.3541, 0.0441, 0.896], ["Br", "1a", 0.6523, 0.6548, 0.8096], ["Br", "1a", 0.6695, 0.0429, 0.6274], ["Br", "1a", 0.8312, 0.4139, 0.1086], ["Br", "1a", 0.9283, 0.0241, 0.3306], ["Br", "1a", 0.9136, 0.6685, 0.5718]], "relaxed_in": "r²SCAN+rVV10", "starting_structure": "a calculated one from the Alexandria database"}, "values": {"filled_shells": {"K 3p": {"electrons_per_atom": 6.0, "centre_eV": -12.34, "lower_mark_eV": -12.5, "upper_mark_eV": -12.2}, "Hg 5d": {"electrons_per_atom": 9.9, "centre_eV": -5.71, "lower_mark_eV": -6.5, "upper_mark_eV": -4.6}, "Br 4p": {"electrons_per_atom": 5.6, "centre_eV": -1.57, "lower_mark_eV": -3.8, "upper_mark_eV": -0.6}}, "shares_within_0.3_eV_of_the_valence_band_top_percent": {"Br 4p": 71, "Hg 5d": 3, "the rest": 26}, "shares_within_0.3_eV_of_the_conduction_band_bottom_percent": {"Br 4p": 36, "Hg 5d": 2, "the rest": 61}, "shares_of_the_highest_filled_state_percent": {"Br 4p": 70, "Hg 5d": 3, "the rest": 27}, "shares_of_the_lowest_empty_state_percent": {"Br 4p": 32, "Hg 5d": 3, "the rest": 65}}, "ground_state": {"method": "r²SCAN+rVV10", "program": "our DFT code", "energy_above_hull_meV_per_atom": 46, "magnetic_order": "none"}, "notes_on_the_results": {"notes": ["The highest energy at which K 3p holds most of the states is −12.17 eV, and the next band begins 4.95 eV above that.", "The rest of the states lies in shells that aren't named, such as most elements' outer s, or in no orbital, as between the atoms. At the conduction-band bottom it is so large that the named shells are a poor description. Most metals' empty p shells aren't projected on, so their neighbours' counts and shares take in part of that weight.", "The remaining notes are on the crystal's structure and ground state.", "The crystal's relaxation moved far from the starting structure."]}, "run_times": {"this_property": ["Our DFT code, r²SCAN+rVV10 single point with density of states (14 atoms, 4×4×4 k-mesh, 448-point k-mesh for the density of states): 2.5 min on 16 vCPUs (Intel Xeon)."]}}